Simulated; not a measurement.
{"formula": "SrBiPaO2", "space_group": "I4mm", "property": "refractive index and optical absorption", "method": {"name": "r²SCAN by independent particles, moved to HSE06's gap, without excitons, local fields, phonons or spin–orbit coupling", "program": "dft", "known_error": "In our test on PbTe, whose gap spin–orbit coupling nearly closes, this method falsely made it a solar cell of 28% efficiency."}, "notes": ["If p, d or f levels of Bi and Pa form a band edge, spin–orbit coupling mixes them, which can brighten a weak or forbidden transition, though not one that parity forbids, and can shrink the spread between polarisations. r²SCAN misplaces the f levels of Pa, so the transitions from or to them are unreliable.", "The onsets share the error of HSE06's gap. In our three tests on gaps that end in an empty f level, HSE06 without spin–orbit coupling lay 0 to 1.1 eV above the measured optical gap.", "Coordinates of k are in the reciprocal axes of the conventional cell.", "The remaining notes are on the crystal's structure and ground state.", "Few compounds of Pa have been made, so a missing competing phase is likelier than usual.", "Where empty 5f levels set the gap, that in r²SCAN can be far narrower than a hybrid functional's, and we haven't tested it against measurement.", "With spin–orbit coupling a gap in r²SCAN is usually too narrow, so it needn't be nearer the real one than the gap without."], "caution": "Some of these results are doubtful; see the notes after them.", "values": {"refractive_index_at_long_wavelengths": 4.42, "electronic_permittivity": 20.2, "refractive_index_at_589_nm": 4.0, "refractive_index_at_589_nm_by_polarisation": {"across c": 3.62, "along c": 4.76}, "birefringence_at_long_wavelengths": 1.673, "birefringence_at_589_nm": 1.14, "abbe_number": null, "onset_of_direct_absorption_at_1_per_μm_eV": 0.54, "onset_above_band_gap_eV": 0.07, "onset_of_direct_absorption_at_10_per_μm_eV": 0.71, "direct_absorption_at_589_nm_per_μm": 29, "efficiency_of_an_ideal_solar_cell_0.5_μm_thick_by_direct_absorption_percent": 12.7}, "structure": {"cell": {"a": 3.977, "c": 13.321}, "sites": [["Sr", "2a", 0, 0, 0], ["Bi", "2a", 0, 0, 0.3365], ["Pa", "2a", 0, 0, 0.6889], ["O", "4b", 0, 0.5, 0.1152]], "relaxed_in": "r²SCAN", "starting_structure": "a calculated one from the Alexandria database"}, "ground_state": {"method": "r²SCAN", "program": "dft", "energy_above_hull_meV_per_atom": 0, "magnetic_order": "none"}, "notes_on_the_results": {"notes": ["Spin–orbit coupling takes much of HSE06's gap, so this spectrum, which lacks it, may be far from the real one.", "Every transition is moved up by 0.24 eV, which makes the least direct gap 0.54 eV, as in HSE06. The band gap in HSE06 is 0.46 eV, and without phonons nothing is absorbed between the two.", "The transition across r²SCAN's least direct gap, at the zone-boundary point k = (0, 0, 1), is weak: its Kane energy 2|p|²/m is 0.96 eV, as a mean over polarisations (1.4 across c and 0.00 along c). That is summed over the 2 transitions within about 0.03 eV of the lowest. The first transition at that point whose mean Kane energy is 1 eV or more lies 1.73 eV higher.", "Some polarisation reaches 1 per μm at 0.54 eV, and at 0.81 eV all of them do, a spread of 0.28 eV. By axis, it is first reached at 0.54 eV across c and 0.81 eV along c.", "Up to 8 eV, the mean ε₂, smoothed by 0.1 eV, has 5 peaks, of which the lowest in energy and the most prominent are 15 at 0.8 eV, 15 at 1.4 eV, 19 at 2.3 eV and 9.6 at 5.7 eV.", "Light of 589 nm lies above the direct gap, so the index there is the real part of a complex one, which we haven't tested and which can change fast with the wavelength. The mean index doesn't rise from 656 nm to 486, where it is 3.26 and 1.97, so it has no Abbe number.", "The mean indices, the absorption, its onsets and the efficiency are from n and k averaged over the three principal polarisations, whose permittivities are the eigenvalues of the complex tensor. The electronic permittivity is the mean of those eigenvalues in the static limit, and so needn't be the mean index squared. At 589 nm the three polarisations have indices of 3.62, 3.62 and 4.76, and coefficients 4πk/λ of 34, 34 and 21 per μm. Where the polarisations differ much, a real film or powder can be far from their mean, depending on its grains' size and orientation.", "Sunlight (AM1.5G) offers 66.8 mA/cm² above the band gap of 0.46 eV, of which a film 500 nm thick on a mirror, with no reflection at its front, absorbs 65.4 by direct transitions. With only the radiative loss of a perfect absorber with that gap, a film's efficiency would be 12.7%.", "Where absorption is strong near so narrow a direct gap, a small error in that gap changes the index greatly, even at long wavelengths. So the index, the permittivity and any birefringence may be far off.", "Spin–orbit coupling, which is left out, narrows the least direct gap by 0.33 eV, and may move the onsets by as much. A solar cell's efficiency could be far from this one.", "Spin–orbit coupling may invert these bands, which would make this spectrum's edge false."]}, "run_times": {"this_property": ["HSE06 single point with band energies, 6 runs (5 atoms, 147 k-points): from 4.2 min to 12 min (both of those: bands at 6 k-points) on 16 vCPUs, summing to 57 min.", "HSE06 single point (5 atoms, 147 k-points): 7.4 min on 16 vCPUs (Intel Xeon).", "r²SCAN single point with independent-particle optics (5 atoms, 400 k-points, 200-point k-mesh for the optics, 63 bands, k·p interpolation between the k-points): 56 s on 4 vCPUs (Intel Xeon).", "r²SCAN single point with independent-particle optics (5 atoms, 400 k-points, 1 k-point for the optics, 24 empty bands): 24 s on 4 vCPUs (Intel Xeon).", "Together these used 17 vCPU-hours."]}}